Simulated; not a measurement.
{"formula": "AlSnSbO6", "space_group": "P-31c", "property": "point defect", "of": {"defect": "interstitial H"}, "method": {"name": "r²SCAN supercell at one k-point, searched from several starting structures in PBEsol, corrected for its size, and set against HSE06's band edges", "program": "VASP 6.6.1, with our DFT code for the band edges and the permittivity, and pydefect 0.10.1 for the correction", "known_error": "Hydrogen's levels were 0.07 eV from measured ones on average in eight semiconductors, though in wide gaps it came out deep where a shallow state is also seen; formation energies were 0.5 eV off for Schottky and Frenkel pairs, nearly all in halides, and a like calculation of neutral oxygen vacancies was 0.8 eV off."}, "notes": ["Charges from +1 to −1 were calculated, in a supercell of 72 atoms whose images lie 10.0 Å apart. There, at one mean-value k-point, away from Γ, VASP relaxed nine defect structures with PBEsol, and then, with r²SCAN, the best at each charge that the defect held. A relaxation stops, often at its first step in the second functional, once it is predicted to gain under 4 meV more in the first or 8 meV in the second, and that gain is counted. One that runs out of steps may have up to 50 meV left. The size correction (after Kumagai and Oba) uses a static permittivity of 10.7 to 12.3 by axis.", "Only its likeliest places were calculated, so a lower one may have been missed. Only the nearest neighbours are listed, so longer bonds may be left out. HSE06 often makes so wide a gap too narrow, by a few tenths of an eV or, in the widest, by over 2 eV, so levels may lie further from one edge or both than is given, and one just inside the true gap may be missed. The edges' error also passes into the formation energies of charged states, and of those with a shallow or localised carrier.", "The remaining notes are on the crystal's structure and ground state.", "The gap in r²SCAN is typically 20 to 30% too narrow, by our tests."], "values": {"host_band_gap_eV": 3.56, "stable_charges": [1, 0], "transition_levels": [{"charges": "+1/0", "above_valence_band_eV": 3.53, "below_conduction_band_eV": 0.03, "kind": "shallow donor"}], "formation_energy_with_fermi_level_at_valence_band_top_eV": {"+1": -2.45, "0": 1.08}, "formation_energy_with_fermi_level_in_mid_gap_eV": -0.67, "growth_for_these_energies": {"favours_the_defect": "most", "chemical_potentials_from_elements_at_0_K_eV": {"H": -0.71}, "in_equilibrium_with": ["H₂ gas at 1000 K and 1 bar"]}}, "structure": {"cell": {"a": 4.997, "c": 8.867}, "sites": [["Al", "2c", "1/3", "2/3", 0.25], ["Sn", "2b", 0, 0, 0], ["Sb", "2d", "2/3", "1/3", 0.25], ["O", "12i", 0.0113, 0.3521, 0.1323]], "relaxed_in": "r²SCAN", "starting_structure": "a calculated one from the Alexandria database"}, "ground_state": {"method": "r²SCAN", "program": "our DFT code", "energy_above_hull_meV_per_atom": 42, "magnetic_order": "none"}, "notes_on_the_results": {"notes": ["Aligned by the mean electrostatic potential, HSE06's valence-band top lies 0.89 eV below r²SCAN's, and its conduction-band bottom 0.17 eV above r²SCAN's, whose gap is 2.49 eV with the supercell's settings. These values leave out spin–orbit coupling, which hardly changes the ground state's gap. Unless it is said below, a deep level stays put while those edges move, so its depth changes by that edge's shift.", "The level (+1/0) is shallow: no deeper state of its electron was found by a search that began in PBEsol, and a hydrogen-like model with a calculated band mass of 0.27 free-electron masses binds it by roughly 0.03 eV.", "At a charge of +1, it has 2 O at 1.14 to 1.34 Å.", "H₂ is taken as no richer than at 1000 K and 1 bar, and all else is at 0 K. Steam and hydrogen's other gaseous compounds are counted only as solids at 0 K, so in a crystal that hydrogen reduces easily the true formation energy is higher. With the Fermi level less than 2.45 eV above the valence-band top its energy is below zero, so it would form until it had pushed the Fermi level back."]}, "run_times": {"this_property": ["Our DFT code, r²SCAN single point (18 atoms, 75 k-points): 11 s on 4 vCPUs (Intel Xeon).", "Our DFT code, HSE06 single point with band energies (18 atoms, 75 k-points, bands at 1 k-point): 76 s on 16 vCPUs (Intel Xeon).", "Our DFT code, r²SCAN single point with band energies (18 atoms, 144 k-points, bands at 4 k-points): 13 s on 4 vCPUs (Intel Xeon).", "Our DFT code, r²SCAN DFPT Γ-point phonons, permittivity and Born charges with their ground state (18 atoms, 75 k-points, further k-points of its own for the field's response): 55 s on 16 vCPUs (Intel Xeon).", "pydefect, finite-size charge corrections, 12 runs: 2 s each on 4 vCPUs (Intel Xeon), summing to 24 s.", "Its runs, timed or not, include those on the perfect crystal, and any on an element, but not those behind its hull of competing phases."]}}